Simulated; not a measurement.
{"material": "amorphous SiO₂/largely crystalline HfO₂ with an oxide layer of 50% Ga and 50% Zr", "family": "dipole layers between amorphous silica and largely crystalline hafnia", "design": {"dopant": "Zr", "codopant": "Ga", "share": 50}, "added_cations_1e14_per_cm2": {"Ga": 3.63, "Zr": 3.63}, "method": "Learned potentials made this structure. NEP89 quenched the two films, and PET-MAD relaxed them, and then, with every mass set to 25 u, melted the middle of the stack at 5000 K, held it at 3200 K for 4.5 ps, cooled it to 1400 K in 9 ps and then to 100 K, and relaxed it. r²SCAN at 500 eV (PAW, Γ point, dipole correction) then relaxed it for up to 12 steps, towards 0.12 eV/Å. Atoms tagged 0 stayed where the potentials put them, and those tagged 2 moved as one body. The undoped stacks' and crystalline oxides' values were calculated beforehand in the DFT code, with the same PAW files. A threshold shift is the vacuum step of a blank, which is the same stack with a layer of HfO₂, less this stack's.", "check_against_measurements": "This method missed its check: for six elements, differences between mean shifts were 0.32 V off, where 0.25 was allowed and predicting no change gives 0.44. That supports a large change's direction, and not its size. The other quantities are unchecked. No measured shift was compared for Ga. No measured shift was compared for Zr.", "limits": "There is no silicon channel, gate metal or fixed charge, and the layer was put at the interface by hand. The potentials have no explicit long-range electrostatics. PET-MAD's energies favour large dipoles more than r²SCAN's do, so it probably exaggerates differences between layers. The slab's free faces can set its gap. The melt's height is fixed by an assumed volume for each oxide, which the added thickness mostly repeats.", "note": "This is one small glass. Its step scatters from glass to glass by 0.6 to 1.2 V, depending on the layer, so only the mean of many is a prediction. A state's shares are as the DFT code divides it among the atoms, and another division would give other shares.", "zero_of_the_shifts": "The blank only adds HfO₂ to HfO₂, which should shift nothing, yet its vacuum step lies 0.26 ± 0.05 V from that of the stack with no layer, for an unknown cause. So the zero of these shifts is unsure by about that much, and those from the blank were mostly more negative than the measured ones.", "threshold_shift_of_all_cells_V": {"mean": 0.006, "standard_error": 0.062, "cells": 125, "mean_from_the_stack_with_no_layer": 0.278}, "r2SCAN": {"vacuum_step_hafnia_less_silica_eV": -0.544, "slab_gap_eV": 3.815, "highest_filled_state_shares": {"O": 0.94, "Si": 0.0, "Hf": 0.06, "Zr": 0.0, "Ga": 0.01}, "lowest_empty_state_shares": {"O": 0.48, "Si": 0.04, "Hf": 0.14, "Zr": 0.28, "Ga": 0.05}, "threshold_shift_V": -0.838, "largest_force_left_eV_per_angstrom": 0.092, "dopants": {"Ga": {"effective_coordination_number": 4.32, "oxygen_bond_angstrom": 1.902, "share_of_its_oxygens_on_Si": 0.0, "share_of_its_oxygens_on_Hf": 1.0}, "Zr": {"effective_coordination_number": 4.49, "oxygen_bond_angstrom": 2.026, "share_of_its_oxygens_on_Si": 0.31, "share_of_its_oxygens_on_Hf": 0.56}}, "Si_O_Si_bridges": 45, "oxygens_on_one_Si": 6, "O_O_bonds": 0}, "structure_from_the_learned_potentials": {"cell_angstrom": [10.5, 10.5, 29.0], "elements": "O O O O O O O O Si O Si O O O Si O Si O O Si O Si O O Si Si Si O O O Si O O O Si O Si O O O Si O O O O O O O O Si Si Si Si O Si O O O O Si O O Si O Si O Si O O O Si Si Hf O O Hf Hf O O O O Hf O O O O O Hf O Hf O O O O Hf O O Hf O Hf O Hf O O O O O O Hf O O O O Hf Hf Hf O Hf O O Hf O O O Hf O Hf O O O Hf Hf O O Hf O Hf O O O Hf O Hf O O O Zr O O O Zr Ga O Ga O O O Zr O Ga O O O Ga Zr O", "tags": "0010101011011011001010000001111001010101011010001010001011110011101010112121222212122121111211212112121222112222121121221121221221221121111212111111111111111111111111", "positions_angstrom": [[5.346, 7.885, 5.564], [6.791, 5.822, 5.965], [9.71, 0.294, 9.622], [0.037, 2.566, 6.78], [5.096, 5.809, 11.23], [3.437, 4.273, 8.199], [9.365, 4.958, 15.433], [1.665, 0.792, 5.812], [4.053, 7.06, 11.341], [7.933, 2.235, 10.309], [1.586, 2.216, 6.574], [7.018, 4.917, 9.624], [1.118, 9.354, 10.853], [2.336, 8.826, 7.311], [8.16, 0.805, 9.515], [2.055, 3.354, 10.342], [7.77, 0.373, 6.413], [4.191, 5.452, 5.941], [6.958, 3.992, 12.068], [1.474, 7.513, 7.787], [8.12, 1.761, 12.975], [8.383, 5.905, 6.234], [7.542, 0.557, 8.009], [5.347, 9.317, 7.761], [9.937, 8.491, 6.024], [5.214, 8.133, 8.876], [2.143, 9.734, 5.95], [1.668, 3.151, 13.145], [4.392, 7.648, 12.83], [3.961, 7.861, 9.933], [10.492, 0.034, 11.042], [5.153, 6.782, 7.96], [8.458, 3.424, 8.1], [5.749, 1.816, 11.865], [2.932, 2.97, 9.014], [4.855, 10.214, 10.798], [5.375, 6.476, 6.363], [6.502, 9.066, 12.65], [8.534, 5.994, 7.86], [2.381, 7.099, 11.736], [9.028, 3.075, 6.602], [9.276, 7.854, 16.414], [9.63, 5.027, 10.096], [8.937, 9.77, 6.114], [10.28, 7.217, 11.415], [9.098, 7.178, 5.488], [3.725, 9.862, 5.509], [1.899, 6.135, 7.008], [0.654, 1.451, 11.38], [8.52, 4.809, 8.97], [6.291, 9.446, 11.116], [2.922, 4.879, 6.768], [5.168, 9.394, 6.132], [10.449, 7.977, 7.479], [9.063, 0.565, 13.58], [0.84, 8.941, 5.246], [6.373, 8.229, 10.003], [3.167, 1.468, 11.918], [9.574, 10.145, 12.316], [1.866, 2.445, 11.708], [6.382, 10.398, 5.699], [2.355, 1.893, 7.961], [1.15, 7.737, 10.788], [4.231, 2.153, 9.653], [7.242, 2.424, 11.798], [8.192, 1.866, 5.905], [4.501, 1.292, 11.012], [2.261, 3.598, 5.977], [1.484, 7.16, 9.342], [8.988, 4.465, 5.75], [9.406, 5.847, 11.511], [6.665, 5.292, 11.151], [3.91, 2.45, 23.329], [4.991, 3.662, 16.43], [2.621, 4.203, 23.699], [8.034, 9.675, 16.606], [1.244, 4.202, 22.23], [0.122, 9.452, 21.933], [7.902, 5.945, 21.739], [7.896, 9.447, 21.738], [3.715, 0.98, 15.537], [3.907, 9.45, 23.33], [6.578, 7.376, 20.091], [5.375, 5.951, 21.932], [5.061, 7.7, 23.75], [6.76, 4.341, 20.106], [2.648, 9.45, 21.747], [5.567, 4.32, 18.213], [6.62, 8.239, 16.307], [0.083, 7.68, 18.146], [9.667, 2.491, 18.098], [7.866, 7.699, 23.691], [9.724, 9.813, 17.774], [4.025, 4.226, 19.602], [1.244, 7.703, 22.231], [9.356, 0.696, 19.912], [2.616, 0.7, 23.701], [2.992, 9.73, 16.439], [1.842, 8.857, 17.895], [3.912, 5.95, 23.327], [4.042, 8.163, 15.337], [6.496, 4.202, 22.224], [7.13, 9.403, 18.561], [10.307, 7.703, 23.754], [5.063, 4.201, 23.752], [2.618, 7.703, 23.703], [3.917, 7.885, 19.799], [1.44, 5.983, 18.106], [9.155, 9.45, 23.322], [2.652, 5.954, 21.746], [0.125, 2.452, 21.933], [5.371, 9.452, 21.934], [1.538, 4.302, 20.134], [9.157, 2.451, 23.323], [5.51, 7.786, 18.44], [0.353, 0.903, 18.39], [5.058, 0.702, 23.754], [3.014, 2.506, 19.648], [7.865, 0.703, 23.687], [10.305, 0.701, 23.751], [2.613, 7.812, 13.952], [6.98, 2.893, 18.081], [7.868, 4.204, 23.7], [6.658, 0.932, 20.101], [6.488, 0.702, 22.222], [7.899, 2.459, 21.739], [8.132, 2.51, 19.598], [0.128, 5.953, 21.938], [10.31, 4.2, 23.753], [1.849, 0.494, 19.879], [1.242, 0.702, 22.229], [9.157, 5.949, 23.325], [9.461, 5.851, 18.018], [1.413, 0.6, 16.658], [6.491, 7.702, 22.221], [4.384, 6.157, 18.064], [2.887, 6.051, 19.538], [6.907, 5.952, 17.871], [1.566, 6.319, 14.556], [2.65, 2.448, 21.747], [8.108, 5.949, 19.659], [5.372, 2.452, 21.934], [0.28, 4.236, 18.508], [4.502, 9.574, 17.925], [6.921, 6.429, 14.479], [7.843, 6.325, 11.624], [8.118, 6.258, 16.154], [9.969, 4.926, 12.663], [1.346, 7.676, 20.098], [1.941, 9.488, 14.611], [5.959, 8.05, 14.321], [2.536, 9.144, 19.761], [1.218, 3.357, 15.738], [5.813, 0.398, 18.539], [10.354, 1.225, 14.284], [9.333, 4.236, 19.936], [4.43, 1.733, 18.434], [1.66, 1.671, 14.949], [1.639, 2.63, 18.307], [5.066, 1.887, 16.424], [6.448, 0.657, 16.735], [9.195, 7.85, 19.626], [8.272, 10.172, 14.685], [8.447, 9.576, 19.892], [0.49, 4.668, 14.362], [7.452, 10.38, 10.604]]}, "structure_after_r2SCAN": {"cell_angstrom": [10.5, 10.5, 29.0], "elements": "O O O O O O O O Si O Si O O O Si O Si O O Si O Si O O Si Si Si O O O Si O O O Si O Si O O O Si O O O O O O O O Si Si Si Si O Si O O O O Si O O Si O Si O Si O O O Si Si Hf O O Hf Hf O O O O Hf O O O O O Hf O Hf O O O O Hf O O Hf O Hf O Hf O O O O O O Hf O O O O Hf Hf Hf O Hf O O Hf O O O Hf O Hf O O O Hf Hf O O Hf O Hf O O O Hf O Hf O O O Zr O O O Zr Ga O Ga O O O Zr O Ga O O O Ga Zr O", "tags": "0010101011011011001010000001111001010101011010001010001011110011101010112121222212122121111211212112121222112222121121221121221221221121111212111111111111111111111111", "positions_angstrom": [[5.346, 7.885, 5.564], [6.791, 5.822, 5.965], [9.722, 0.371, 9.579], [0.037, 2.566, 6.78], [5.08, 5.859, 11.208], [3.437, 4.273, 8.199], [9.454, 5.108, 15.401], [1.665, 0.792, 5.812], [4.038, 7.111, 11.32], [7.882, 2.264, 10.275], [1.586, 2.216, 6.574], [7.014, 4.934, 9.611], [1.13, 9.414, 10.78], [2.336, 8.826, 7.311], [8.16, 0.839, 9.5], [2.079, 3.413, 10.322], [7.77, 0.373, 6.413], [4.191, 5.452, 5.941], [6.905, 4.034, 12.045], [1.474, 7.513, 7.787], [8.169, 1.869, 12.909], [8.383, 5.905, 6.234], [7.542, 0.557, 8.009], [5.347, 9.317, 7.761], [9.937, 8.491, 6.024], [5.214, 8.133, 8.876], [2.143, 9.734, 5.95], [1.722, 3.281, 13.069], [4.4, 7.742, 12.777], [3.945, 7.9, 9.907], [10.518, 0.108, 10.988], [5.153, 6.782, 7.96], [8.458, 3.424, 8.1], [5.75, 1.823, 11.863], [2.932, 2.97, 9.014], [4.868, 10.229, 10.788], [5.375, 6.476, 6.363], [6.56, 9.115, 12.622], [8.534, 5.994, 7.86], [2.371, 7.174, 11.719], [9.028, 3.075, 6.602], [9.294, 8.035, 16.288], [9.631, 5.046, 10.088], [8.937, 9.77, 6.114], [10.252, 7.297, 11.347], [9.098, 7.178, 5.488], [3.725, 9.862, 5.509], [1.899, 6.135, 7.008], [0.674, 1.526, 11.321], [8.52, 4.809, 8.97], [6.311, 9.47, 11.092], [2.922, 4.879, 6.768], [5.168, 9.394, 6.132], [10.449, 7.977, 7.479], [9.134, 0.695, 13.511], [0.84, 8.941, 5.246], [6.37, 8.229, 10.001], [3.163, 1.493, 11.9], [9.613, 10.231, 12.267], [1.887, 2.505, 11.676], [6.382, 10.398, 5.699], [2.355, 1.893, 7.961], [1.145, 7.796, 10.759], [4.232, 2.154, 9.643], [7.221, 2.475, 11.77], [8.192, 1.866, 5.905], [4.502, 1.303, 11.006], [2.261, 3.598, 5.977], [1.492, 7.165, 9.338], [8.988, 4.465, 5.75], [9.406, 5.912, 11.478], [6.648, 5.336, 11.13], [3.938, 2.674, 23.181], [5.029, 3.887, 16.288], [2.649, 4.428, 23.551], [8.081, 9.842, 16.499], [1.273, 4.426, 22.081], [0.151, 9.677, 21.784], [7.93, 6.17, 21.59], [7.925, 9.671, 21.59], [3.783, 1.182, 15.419], [3.935, 9.674, 23.182], [6.62, 7.599, 19.946], [5.404, 6.175, 21.783], [5.089, 7.924, 23.602], [6.785, 4.551, 19.952], [2.677, 9.675, 21.598], [5.589, 4.534, 18.079], [6.649, 8.405, 16.207], [0.127, 7.895, 18.015], [9.691, 2.707, 17.951], [7.895, 7.923, 23.542], [9.796, 10.017, 17.613], [4.044, 4.444, 19.445], [1.272, 7.927, 22.083], [9.39, 0.906, 19.76], [2.644, 0.925, 23.553], [3.075, 9.927, 16.336], [1.914, 9.03, 17.75], [3.941, 6.174, 23.179], [4.053, 8.304, 15.276], [6.524, 4.426, 22.076], [7.184, 9.621, 18.433], [10.335, 7.927, 23.606], [5.091, 4.425, 23.604], [2.647, 7.928, 23.554], [3.95, 8.111, 19.649], [1.481, 6.19, 17.945], [9.183, 9.674, 23.174], [2.68, 6.178, 21.598], [0.153, 2.677, 21.785], [5.399, 9.677, 21.786], [1.569, 4.534, 19.981], [9.185, 2.676, 23.174], [5.553, 7.997, 18.309], [0.381, 1.13, 18.256], [5.087, 0.926, 23.606], [3.043, 2.728, 19.508], [7.894, 0.927, 23.539], [10.334, 0.926, 23.603], [2.628, 7.985, 13.9], [7.014, 3.104, 17.926], [7.896, 4.428, 23.552], [6.688, 1.158, 19.953], [6.516, 0.926, 22.074], [7.927, 2.684, 21.591], [8.158, 2.734, 19.448], [0.156, 6.178, 21.79], [10.338, 4.424, 23.605], [1.877, 0.706, 19.73], [1.27, 0.926, 22.081], [9.185, 6.174, 23.177], [9.501, 6.078, 17.909], [1.507, 0.79, 16.572], [6.519, 7.926, 22.073], [4.424, 6.374, 17.933], [2.914, 6.272, 19.383], [6.943, 6.152, 17.752], [1.567, 6.51, 14.513], [2.679, 2.672, 21.599], [8.142, 6.162, 19.531], [5.401, 2.677, 21.785], [0.305, 4.451, 18.369], [4.564, 9.798, 17.791], [6.949, 6.523, 14.412], [7.837, 6.36, 11.59], [8.176, 6.408, 16.068], [9.988, 5.023, 12.636], [1.373, 7.895, 19.946], [2.013, 9.7, 14.489], [5.969, 8.133, 14.276], [2.568, 9.361, 19.62], [1.3, 3.516, 15.657], [5.863, 0.622, 18.393], [10.423, 1.378, 14.186], [9.36, 4.447, 19.794], [4.466, 1.956, 18.299], [1.74, 1.824, 14.858], [1.66, 2.845, 18.184], [5.135, 2.113, 16.3], [6.502, 0.861, 16.591], [9.235, 8.073, 19.486], [8.331, 10.32, 14.601], [8.49, 9.786, 19.771], [0.56, 4.82, 14.317], [7.48, 10.38, 10.566]]}, "run_times": ["melt and quench of 2 cells with the learned potential PET-MAD, 64 runs (166 atoms): 2,154 to 4,766 s each on 4 vCPUs (AMD EPYC, Intel Xeon).", "r²SCAN relaxation, 128 runs (166 atoms): 99 to 749 s each on 16 vCPUs (AMD EPYC, Intel Xeon).", "HSE06 single point, 4 runs (166 atoms): 464 to 892 s each on 16 vCPUs (AMD EPYC, Intel Xeon)."]}